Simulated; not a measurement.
{"formula": "Mg2PtAg", "space_group": "P4/mmm", "property": "plasma frequency and Fermi velocity", "method": {"name": "r²SCAN", "program": "The DFT code and BoltzTraP2 26.3.1", "known_error": "In our tests on 28 metals, its plasma frequencies missed the measured ones by 13% in the median and were mostly too high, most of all in the magnets Fe and FeSn, at 1.7 and 2.6 times the measured."}, "notes": ["BoltzTraP2 interpolated the bands from 660 irreducible k-points. The sums over the Fermi surface are at 300 K, without spin–orbit coupling. The plasma frequency is Drude's, unscreened. All electrons are taken to have one mean free path λ, which isn't calculated. Correlations that make electrons heavier are left out."], "structure": {"cell": {"a": 3.11, "c": 6.938}, "sites": [["Mg", "2g", 0, 0, 0.23], ["Pt", "1c", 0.5, 0.5, 0], ["Ag", "1d", 0.5, 0.5, 0.5]], "relaxed_in": "r²SCAN", "starting_structure": "a calculated one from the Open Quantum Materials Database"}, "values": {"plasma_frequency_eV": 7.33, "rms_fermi_velocity_1e5_m_per_s": 9.78, "resistivity_times_mean_free_path_1e-16_ohm_m2": 9.71, "lowest_plasma_frequency_eV": 7.02, "highest_plasma_frequency_eV": 7.92, "resistivity_times_mean_free_path_along_best_axis_1e-16_ohm_m2": 9.71, "resistivity_times_mean_free_path_along_worst_axis_1e-16_ohm_m2": 9.71}, "ground_state": {"method": "r²SCAN", "program": "dft", "energy_above_hull_meV_per_atom": 26, "magnetic_order": "none"}, "notes_on_the_results": {"notes": ["The plasma frequency is 7.02 eV in the ab plane and 7.92 along c, with a root mean square of 7.33. On their own k-mesh, these sums have 0.36 states per eV and atom at the Fermi level.", "The remaining notes are on the crystal's structure and ground state.", "The crystal lies 26 meV per atom above another structure of this formula, one from the Materials Project in space group Fm-3m."]}, "run_times": {"this_property": ["r²SCAN single point with band energies, 5 runs (4 atoms, 648 k-points): from 6 s (bands at 126 k-points) to 9 s (bands at 660 k-points) on 4 vCPUs (AMD EPYC), summing to 38 s.", "BoltzTraP2, band interpolation and Boltzmann transport, 3 runs (4 atoms, 4 bands): from 8 s (126 irreducible k-points) to 12 s (660 irreducible k-points) on 4 vCPUs (AMD EPYC), summing to 30 s.", "Together these used 4.5 vCPU-minutes."]}}